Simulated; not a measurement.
{"formula": "AgAu8Zn6", "space_group": "R-3", "property": "Bader charges", "method": {"name": "r²SCAN, with Bader's analysis of the density", "program": "our DFT code", "known_error": "In our tests on over 100 crystals, our DFT code's and VASP's mean charges of an element differed by 0.01 e in the median, and by about 0.3 e at most, in perchlorates, where our DFT code's match a calculation with all the electrons."}, "notes": ["Sites are numbered by element in the order of the structure's list, and are given only where an element's atoms differ by 0.05 e or more.", "A Bader charge is not an oxidation state: in a salt it's usually smaller, and in an alloy it also counts how the atoms share the space.", "Our own script averages the atoms' charges, and gives any maximum of the density on a bond between two like atoms of a non-metal or metalloid to those atoms.", "Electrons between the atoms, as in an electride, count as an atom's unless the density has a maximum there.", "The values leave out spin–orbit coupling."], "values": {"mean_charges_e": {"Ag": 0.02, "Au": -0.45, "Zn": 0.6}, "charges_of_unlike_sites_e": {"Au1": -0.53, "Au2": -0.42}, "mean_basin_volumes_Å3": {"Ag": 17.2, "Au": 21.4, "Zn": 11.8}}, "structure": {"cell": {"a": 7.512, "c": 15.891}, "sites": [["Ag", "3a", 0, 0, 0], ["Au", "6c", 0, 0, 0.3824], ["Au", "18f", 0.0059, 0.3036, 0.118], ["Zn", "18f", 0.0055, 0.2984, 0.2834]], "relaxed_in": "r²SCAN", "starting_structure": "a calculated one from the Alexandria database"}, "ground_state": {"method": "r²SCAN", "program": "our DFT code", "energy_above_hull_meV_per_atom": 52, "magnetic_order": "none"}, "run_times": {"this_property": ["Our DFT code, r²SCAN single point with Bader charges (15 atoms, 400 k-points): 35 s on 16 vCPUs (Intel Xeon)."]}}